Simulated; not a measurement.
{"formula": "Cu2CdSiTe2S2", "space_group": "Fmm2", "property": "phonon spectrum", "method": {"name": "harmonic phonons by finite displacements in r²SCAN", "program": "The DFT code for the forces and phonopy 4.13 for the dynamical matrices, with our own scripts for the force constants, their interpolation and the sums", "known_error": "In our tests of r²SCAN on insulators without moments, the highest optical frequency at Γ, without any longitudinal shift, was typically 1.3% from the measured one (91 crystals) and the entropy at 298 K 1.2% (62), with nine in ten within about 6 and 4%, but one soft polar mode was 30% too low. Those tests had phonopy's usual interpolation, and not this one, which hasn't been tested against measurement. It's least sure for the softest sound waves, which it can make too stiff or too soft, and so for the displacements, above all in layers, chains or molecules."}, "notes": ["The force constants are from frozen waves at 5 distinct wavevectors, on a superlattice that is at least 11 Å across.", "The LO–TO splitting is from Born charges and ε∞ found by perturbation theory with r²SCAN.", "The optical frequencies at Γ are without the shift of the longitudinal modes.", "The sums over the modes are given whether or not the crystal survives to each temperature, and leave out anharmonicity and thermal expansion.", "An instability between the calculated wavevectors could be missed, as could a weak one to a uniform strain.", "The Debye temperature is that of a Debye spectrum with the same mean frequency, and can lie far from the usual one, which rests on the sound waves.", "Wavevectors q are in the reciprocal axes of the conventional cell.", "The values leave out spin–orbit coupling.", "The remaining notes are on the crystal's structure and ground state.", "r²SCAN puts Cu's and Ag's filled d levels too high, so such a compound's gap is typically 0.6 to 1.1 eV too narrow, and can close."], "structure": {"cell": {"a": 8.194, "b": 8.265, "c": 11.006}, "sites": [["Cu", "8b", 0.25, 0.25, 0], ["Cd", "4a", 0, 0, 0.2079], ["Si", "4a", 0, 0, 0.7114], ["Te", "8c", 0, 0.231, 0.859], ["S", "8d", 0.2143, 0, 0.5947]], "relaxed_in": "r²SCAN", "starting_structure": "a calculated one from the Open Quantum Materials Database"}, "values": {"has_imaginary_modes": false, "highest_frequency_cm-1": 462, "optical_frequencies_at_gamma_cm-1": [45, 45, 67, 72, 94, 100, 135, 142, 154, 157, 161, 164, 177, 231, 234, 242, 264, 286, 357, 432, 437], "highest_longitudinal_frequency_at_gamma_cm-1": 462, "frequencies_at_zone_boundary_cm-1": {"q = (0, 1, 0)": [34, 39, 48, 49, 58, 64, 84, 85, 121, 127, 149, 159, 160, 163, 165, 180, 218, 233, 240, 258, 284, 369, 443, 453], "q = (1, 0, 0)": [37, 43, 45, 49, 58, 62, 72, 82, 126, 130, 139, 149, 158, 163, 163, 171, 227, 239, 250, 263, 282, 376, 440, 448], "q = (0, 0, 1)": [39, 42, 52, 58, 60, 60, 81, 97, 105, 122, 148, 153, 160, 162, 163, 192, 218, 226, 244, 258, 285, 371, 447, 448], "q = (1/2, 1/2, 1/2)": [42, 46, 59, 62, 63, 74, 87, 90, 109, 127, 133, 147, 157, 163, 171, 176, 218, 230, 254, 257, 285, 370, 431, 450]}, "dispersion_cm-1": {"(ζ, 0, 0)": {"ζ = 0": [0, 0, 0, 45, 47, 67, 72, 94, 101, 135, 142, 157, 161, 164, 164, 180, 234, 237, 242, 264, 286, 357, 432, 462], "ζ = 1/4*": [19, 26, 42, 45, 52, 66, 73, 90, 101, 135, 139, 157, 158, 162, 165, 178, 228, 240, 244, 264, 287, 360, 431, 460], "ζ = 1/2*": [34, 45, 46, 53, 62, 73, 75, 81, 105, 134, 135, 154, 158, 159, 165, 175, 224, 241, 247, 263, 287, 366, 433, 455], "ζ = 3/4*": [41, 48, 50, 51, 53, 70, 72, 81, 119, 131, 135, 153, 158, 159, 164, 173, 225, 240, 249, 263, 284, 373, 438, 449], "ζ = 1": [37, 43, 45, 49, 58, 62, 72, 82, 126, 130, 139, 149, 158, 163, 163, 171, 227, 239, 250, 263, 282, 376, 440, 448]}, "(0, ζ, 0)": {"ζ = 0": [0, 0, 0, 45, 46, 67, 72, 94, 100, 135, 146, 154, 157, 161, 168, 177, 231, 234, 248, 264, 286, 368, 432, 437], "ζ = 1/4*": [19, 25, 39, 46, 54, 67, 75, 94, 97, 135, 143, 156, 157, 158, 172, 177, 228, 232, 251, 261, 285, 369, 431, 439], "ζ = 1/2*": [32, 42, 47, 50, 67, 77, 85, 87, 94, 132, 142, 155, 159, 160, 173, 178, 221, 230, 254, 254, 284, 369, 434, 445], "ζ = 3/4*": [36, 44, 48, 50, 65, 67, 79, 91, 110, 130, 146, 156, 159, 162, 170, 179, 218, 231, 245, 257, 284, 369, 440, 451], "ζ = 1": [34, 39, 48, 49, 58, 64, 84, 85, 121, 127, 149, 159, 160, 163, 165, 180, 218, 233, 240, 258, 284, 369, 443, 453]}, "(0, 0, ζ)": {"ζ = 0": [0, 0, 0, 45, 45, 67, 73, 94, 100, 139, 142, 154, 157, 162, 164, 177, 231, 236, 242, 264, 287, 357, 437, 448], "ζ = 1/4*": [17, 17, 29, 46, 46, 66, 73, 93, 100, 138, 143, 155, 158, 162, 164, 179, 229, 235, 243, 263, 287, 359, 438, 448], "ζ = 1/2*": [30, 31, 48, 49, 51, 64, 78, 89, 98, 135, 145, 155, 159, 163, 163, 184, 224, 231, 243, 261, 286, 364, 442, 448], "ζ = 3/4*": [37, 39, 51, 56, 58, 61, 84, 93, 97, 128, 147, 154, 160, 163, 163, 189, 220, 227, 244, 259, 285, 369, 446, 448], "ζ = 1": [39, 42, 52, 58, 60, 60, 81, 97, 105, 122, 148, 153, 160, 162, 163, 192, 218, 226, 244, 258, 285, 371, 447, 448]}}, "density_of_states": {"bin_width_cm-1": 25, "percent_of_modes": [0, 10, 15, 9, 3, 9, 16, 4, 4, 7, 6, 4, 0, 0, 4, 0, 0, 7, 2]}, "mean_frequency_cm-1": 174, "mean_frequency_by_element_cm-1": {"Cu": 111, "Cd": 90, "Si": 342, "Te": 121, "S": 249}, "debye_temperature_of_the_mean_frequency_K": 334, "widest_gap_cm-1": 68, "branch_groups": [{"branches": 16, "range_cm-1": [0, 192], "kinetic_energy_percent": {"Cu": 36, "Te": 35, "Cd": 18}}, {"branches": 4, "range_cm-1": [217, 264], "kinetic_energy_percent": {"S": 82}}, {"branches": 1, "range_cm-1": [281, 289], "kinetic_energy_percent": {"S": 77, "Si": 15}}, {"branches": 1, "range_cm-1": [357, 376], "kinetic_energy_percent": {"Si": 86}}, {"branches": 2, "range_cm-1": [430, 462], "kinetic_energy_percent": {"Si": 63, "S": 36}}], "zero_point_energy_meV_per_atom": 32.4, "vibrational_free_energy_meV_per_atom": {"50 K": 31, "100 K": 26, "200 K": 4, "298 K": -28, "600 K": -170, "1000 K": -418}, "vibrational_entropy_J_per_K_mol_atoms": {"50 K": 5.8, "100 K": 14.3, "200 K": 27.3, "298 K": 36.2, "600 K": 52.9, "1000 K": 65.5}, "isochoric_heat_capacity_J_per_K_mol_atoms": {"50 K": 8.9, "100 K": 15.8, "200 K": 21.3, "298 K": 23.1, "600 K": 24.4, "1000 K": 24.8}, "isochoric_specific_heat_at_298_K_J_per_g_K": 0.314, "mean_on_site_force_constant_N_per_m": {"Cu": 56, "Cd": 74, "Si": 218, "Te": 143, "S": 133}, "rms_displacement_along_one_axis_at_298_K_Å": {"Cu": 0.136, "Cd": 0.137, "Si": 0.093, "Te": 0.104, "S": 0.103}, "rms_displacement_along_one_axis_at_0_K_Å": {"Cu": 0.055, "Cd": 0.048, "Si": 0.049, "Te": 0.039, "S": 0.052}, "rms_displacement_by_axis_at_298_K_Å": {"Cu": {"a": 0.134, "b": 0.137, "c": 0.138}, "Cd": {"a": 0.144, "b": 0.124, "c": 0.142}, "Si": {"a": 0.097, "b": 0.093, "c": 0.09}, "Te": {"a": 0.11, "b": 0.101, "c": 0.101}, "S": {"a": 0.102, "b": 0.104, "c": 0.104}}}, "ground_state": {"method": "r²SCAN", "program": "dft", "energy_above_hull_meV_per_atom": 77, "magnetic_order": "none"}, "notes_on_the_results": {"notes": ["For the interpolation, each force constant, apart from the dipoles' part, which is summed by Ewald's method, is shared among its pair's periodic images, with weights that fall as the seventh power of their distance, and the shares are then adjusted to meet Born and Huang's conditions of rotational invariance and zero stress. That leaves the modes at the superlattice's own wavevectors as they were calculated.", "The zone's boundary is listed only where a wave doubles the cell. The softest mode there has 49% of its kinetic energy on Cu and 47% on Te. Cu moves furthest.", "The dispersion's lines are in the reciprocal axes of the conventional cell, and run from Γ up to the wave that doubles the primitive cell. A point with * is interpolated, which is least sure for the lowest branches, and can make a real mode imaginary, or an imaginary one real. At ζ = 0 the longitudinal modes have their shift for that direction."]}, "run_times": {"this_property": ["r²SCAN single point (8 atoms, 288 k-points): 30 s on 4 vCPUs (AMD EPYC).", "r²SCAN single point, 62 runs: from 15 s (8 atoms, 288 k-points) to 41 s (16 atoms, 144 k-points) on 16 vCPUs (AMD EPYC), summing to 27 min.", "r²SCAN DFPT permittivity and Born charges with their ground state (8 atoms, 200 k-points, further k-points of its own for the field's response): 69 s on 16 vCPUs (AMD EPYC).", "phonopy, phonon spectrum and thermal properties from given force constants (8 atoms): 2 s on 4 vCPUs (AMD EPYC).", "phonopy, phonon spectrum and thermal properties from given force constants (8 atoms): 5 s on 1 vCPU (Intel Xeon).", "phonopy, phonon density of states from given force constants (8 atoms): 2 s on 1 vCPU (Intel Xeon).", "phonopy, phonon dispersion from given force constants (8 atoms): 1 s on 1 vCPU (Intel Xeon).", "Together these used 7.5 vCPU-hours."]}}